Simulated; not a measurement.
{"formula": "La3MnPd12", "space_group": "P4/mmm", "property": "Bader charges", "method": {"name": "r²SCAN, with Bader's analysis of the density", "program": "our DFT code", "known_error": "In our tests on over 100 crystals, our DFT code's and VASP's mean charges of an element differed by 0.01 e in the median, and by about 0.3 e at most, in perchlorates, where our DFT code's match a calculation with all the electrons."}, "notes": ["Sites are numbered by element in the order of the structure's list, and are given only where an element's atoms differ by 0.05 e or more.", "A Bader charge is not an oxidation state: in a salt it's usually smaller, and in an alloy it also counts how the atoms share the space.", "Our own script averages the atoms' charges, and gives any maximum of the density on a bond between two like atoms of a non-metal or metalloid to those atoms.", "Electrons between the atoms, as in an electride, count as an atom's unless the density has a maximum there.", "The remaining notes are on the crystal's structure and ground state.", "r²SCAN can give a metal moments that are too large, or that the real one lacks, and can choose the wrong order."], "caution": "The crystal's structure or ground state is in some doubt; see the notes after the results.", "values": {"mean_charges_e": {"La": 1.47, "Mn": 0.95, "Pd": -0.45}, "charges_of_unlike_sites_e": {"Pd1": -0.48, "Pd2": -0.27, "Pd3": -0.49, "Pd4": -0.47, "Pd5": -0.44}, "mean_basin_volumes_Å3": {"La": 18.0, "Mn": 11.4, "Pd": 18.1}}, "structure": {"cell": {"a": 4.172, "c": 16.229}, "sites": [["La", "1a", 0, 0, 0], ["La", "2g", 0, 0, 0.2621], ["Mn", "1b", 0, 0, 0.5], ["Pd", "1c", 0.5, 0.5, 0], ["Pd", "1d", 0.5, 0.5, 0.5], ["Pd", "2h", 0.5, 0.5, 0.259], ["Pd", "4i", 0, 0.5, 0.1296], ["Pd", "4i", 0, 0.5, 0.3902]], "relaxed_in": "r²SCAN", "starting_structure": "a calculated one from the Alexandria database"}, "ground_state": {"method": "r²SCAN", "program": "our DFT code", "energy_above_hull_meV_per_atom": 24, "magnetic_order": "antiferromagnetic"}, "notes_on_the_results": {"notes": ["The remaining notes are on the crystal's structure and ground state.", "A non-collinear magnetic order, of which none was calculated, is likely to be lower."]}, "run_times": {"this_property": ["Our DFT code, r²SCAN single point with Bader charges (32 atoms, 144 k-points, spin-polarised): 88 s on 16 vCPUs (AMD EPYC)."]}}